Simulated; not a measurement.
{"formula": "BaSr2CaS4", "space_group": "P2/m", "property": "dielectric response", "method": {"name": "r²SCAN perturbation theory for the field, and r²SCAN+rVV10 finite displacements for the vibrations, at 0 K", "program": "dft", "known_error": "In our tests against measurements, in r²SCAN, electronic permittivities of main-group and closed-shell compounds were typically 4% too high (65 crystals), and static ones under 20 were 4% off (85, mostly measured at room temperature)."}, "notes": ["The indices and the reflectance, at normal incidence, hold well below the gap and above the vibrations, and the polarisability is by Clausius and Mossotti's relation. A single permittivity is a mean over directions, and the single index and the reflectance follow from the mean electronic permittivity. The principal indices are listed lowest first, and the birefringence is their spread.", "Tensors have x along a and y in the plane of a and b, and a Born tensor is that of the atom at its site's listed position, with a row for each direction of the field. An element's sites are numbered in the structure's order.", "The listed frequencies are harmonic, at Γ and transverse, with each degenerate set given once. Stability away from Γ wasn't calculated.", "The remaining notes are on the crystal's structure and ground state.", "The gap in r²SCAN+rVV10 is typically 20 to 30% too narrow, by our tests."], "values": {"static_permittivity": 12.2, "electronic_permittivity": 4.43, "ionic_permittivity": 7.76, "refractive_index": 2.1, "principal_refractive_indices": [2.103, 2.103, 2.107], "birefringence": 0.004, "reflectance_below_the_gap": 0.127, "electronic_polarisability_Å3_per_formula_unit": 28.1, "static_permittivity_tensor": [[12.2, 0, -0.2], [0, 12.1, 0], [-0.2, 0, 12.2]], "electronic_permittivity_tensor": [[4.42, 0, 0], [0, 4.42, 0], [0, 0, 4.44]], "born_charges_e": [{"site": "Ba", "mean": 2.56, "tensor": [[2.48, 0, 0], [0, 2.55, 0], [0, 0, 2.66]]}, {"site": "Sr1", "mean": 2.4, "tensor": [[2.41, 0, 0.01], [0, 2.35, 0], [0, 0, 2.44]]}, {"site": "Sr2", "mean": 2.35, "tensor": [[2.4, 0, 0.03], [0, 2.37, 0], [0.03, 0, 2.28]]}, {"site": "Ca", "mean": 2.36, "tensor": [[2.37, 0, -0.03], [0, 2.39, 0], [-0.03, 0, 2.32]]}, {"site": "S1", "mean": -2.4, "tensor": [[-2.41, 0, 0.02], [0, -2.39, 0], [0.02, 0, -2.41]]}, {"site": "S2", "mean": -2.43, "tensor": [[-2.41, 0, -0.02], [0, -2.44, 0], [-0.02, 0, -2.44]]}], "infrared_active_frequencies_cm-1": [81, 82, 106, 107, 116, 142, 154, 159, 160, 189, 203, 217, 217, 240], "permittivity_that_each_adds": [0.04, 0.06, 0.12, 0.0, 0.01, 0.01, 1.91, 1.98, 1.81, 0.02, 0.05, 0.64, 0.72, 0.38], "other_optical_frequencies_cm-1": [145, 152, 216, 221, 228, 270], "highest_polar_longitudinal_frequency_cm-1": 303}, "structure": {"cell": {"a": 7.394, "b": 4.269, "c": 7.409, "beta": 109.41}, "sites": [["Ba", "1a", 0, 0, 0], ["Sr", "1e", 0.5, 0.5, 0], ["Sr", "1g", 0.5, 0, 0.5], ["Ca", "1f", 0, 0.5, 0.5], ["S", "2m", 0.2464, 0, 0.737], ["S", "2n", 0.2554, 0.5, 0.2647]], "relaxed_in": "r²SCAN+rVV10", "starting_structure": "a calculated one from the Alexandria database"}, "ground_state": {"method": "r²SCAN+rVV10", "program": "dft", "energy_above_hull_meV_per_atom": 47, "magnetic_order": "none"}, "notes_on_the_results": {"notes": ["Of the 7.76 that the ions add to the mean permittivity, 1.98 comes from the vibration at 159 cm⁻¹ (kinetic energy 69% S, 18% Sr and 13% Ca), 1.91 from that at 154 cm⁻¹ (69% S and 24% Sr) and 1.81 from that at 160 cm⁻¹ (61% S, 27% Ca and 11% Sr). The lowest vibration that adds 0.1 or more is at 106 cm⁻¹ (46% Sr, 39% Ba and 10% Ca), and adds 0.12. The polar vibrations' mean frequency, weighted by what each adds and taken over inverse squares, is 166 cm⁻¹.", "The lowest optical vibration's kinetic energy is 43% Sr, 34% Ba and 17% S, and the highest one's 100% S.", "The structure's symmetry forbids piezoelectricity."]}, "run_times": {"this_property": ["r²SCAN+rVV10 finite-difference Γ-point phonons with their ground state (8 atoms, 80 k-points): 58 s on 16 vCPUs (Intel Xeon).", "r²SCAN DFPT permittivity and Born charges with their ground state (8 atoms, 80 k-points, further k-points of its own for the field's response): 33 s on 16 vCPUs (Intel Xeon).", "Together these used 24 vCPU-minutes."]}}